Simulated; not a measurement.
{"series": "On fluorinated α-Al₂O₃(0001), with 15.3 F per nm², one Al atom takes one C₂H₅ after another", "what_changes": "their number", "about": "These values are gathered from the members' own records, and the series may have further members that aren't given here. A pair of members is compared in the methods that have both. The methods disagree on it if two put it in opposite orders, each by more than any stated margin, and it's otherwise too close to tell if one is within that margin. Signs are counted likewise. A percentage is null where the mean size is within the margin. Agreement between methods doesn't show that they're right.", "quantities": [{"quantity": "the energy to take up the last ligand from its acid, in eV", "methods_and_checks": ["A model of a step in thermal atomic layer etching. Materials and reagents are varied systematically, so this pair needn't be a known or workable etch. Each value is the energy of its equation's right side less the left, so a large positive one is a very unfavourable step. What isn't in square brackets is a gas. Each gas is the one written molecule, though some would condense or form dimers, as those of Al and Ga do strongly. Plane-wave PAW DFT, with no zero-point terms. Learned potentials proposed the structures, r²SCAN+rVV10 converged them, and any other method is a single point on those. RPBE has no dispersion term, so can put a state that dispersion binds, as it does a large adsorbed molecule, far too high. This sort missed our check against the temperatures at which chlorosilanes and TiCl₄ begin to etch fluoride powders, which tests only an order. Over 17 cases, the energy of an atom's whole removal from one flat face in r²SCAN+rVV10 put 28 of 38 like pairs (74%) in the measured order, where the mark was 75% and chance gives 50%. Those cases rest on seven slabs, and no other ligand or sort of surface was tested. With two or more ligands on the atom, one search alone can miss a far lower form. "], "members": [{"member": "1", "note": "[surface] + C₂H₆ → [Al with 1 C₂H₅] + HF. Its own record lists a doubt.", "r²SCAN+rVV10": 3.27, "HSE06-D3(BJ)": 3.04, "rev-vdW-DF2": 3.11, "RPBE": 3.45, "ωB97M-V": 3.15}, {"member": "2", "note": "[Al with 1 C₂H₅] + C₂H₆ → [Al with 2 C₂H₅] + HF. Its own record lists a doubt.", "r²SCAN+rVV10": 3.58, "HSE06-D3(BJ)": 3.34, "rev-vdW-DF2": 3.43, "RPBE": 3.92, "ωB97M-V": 3.45}, {"member": "3", "note": "[Al with 2 C₂H₅] + C₂H₆ → [Al with 3 C₂H₅] + HF. With 3 C₂H₅, the Al atom has moved 3.6 Å from its site, and is already partly removed. Its own record lists a doubt.", "r²SCAN+rVV10": 3.32, "HSE06-D3(BJ)": 3.11, "rev-vdW-DF2": 2.75, "RPBE": 1.83, "ωB97M-V": 3.14}], "agreement": {"margin": 0.03, "all methods but RPBE": {"on_each_member's_sign": {"agree": 3, "disagree": 0}, "on_each_pair's_order": {"agree": 2, "disagree": 1}}, "all methods": {"on_each_member's_sign": {"agree": 3, "disagree": 0}, "on_each_pair's_order": {"agree": 2, "disagree": 1}}, "HSE06-D3(BJ) against r²SCAN+rVV10": {"on_each_member's_sign": {"agree": 3, "disagree": 0}, "on_each_pair's_order": {"agree": 3, "disagree": 0}, "mean_difference": -0.227, "mean_absolute_difference_as_percent_of_the_mean_size": 6.7, "mean_absolute_difference_in_changes_between_members_as_percent_of_their_mean_size": 9.7}, "rev-vdW-DF2 against r²SCAN+rVV10": {"on_each_member's_sign": {"agree": 3, "disagree": 0}, "on_each_pair's_order": {"agree": 2, "disagree": 1}, "mean_difference": -0.293, "mean_absolute_difference_as_percent_of_the_mean_size": 8.7, "mean_absolute_difference_in_changes_between_members_as_percent_of_their_mean_size": 135.5}, "ωB97M-V against r²SCAN+rVV10": {"on_each_member's_sign": {"agree": 3, "disagree": 0}, "on_each_pair's_order": {"agree": 2, "disagree": 0, "too_close_to_tell": 1}, "mean_difference": -0.143, "mean_absolute_difference_as_percent_of_the_mean_size": 4.2, "mean_absolute_difference_in_changes_between_members_as_percent_of_their_mean_size": 19.4}, "RPBE against r²SCAN+rVV10": {"on_each_member's_sign": {"agree": 3, "disagree": 0}, "on_each_pair's_order": {"agree": 2, "disagree": 1}, "mean_difference": -0.323, "mean_absolute_difference_as_percent_of_the_mean_size": 19.8, "mean_absolute_difference_in_changes_between_members_as_percent_of_their_mean_size": 590.3}}}, {"quantity": "the energy for the atom to leave with its ligands, in eV", "methods_and_checks": ["A model of a step in thermal atomic layer etching. Materials and reagents are varied systematically, so this pair needn't be a known or workable etch. Each value is the energy of its equation's right side less the left, so a large positive one is a very unfavourable step. What isn't in square brackets is a gas. Each gas is the one written molecule, though some would condense or form dimers, as those of Al and Ga do strongly. Plane-wave PAW DFT, with no zero-point terms. Learned potentials proposed the structures, r²SCAN+rVV10 converged them, and any other method is a single point on those. RPBE has no dispersion term, so can put a state that dispersion binds, as it does a large adsorbed molecule, far too high. This sort missed our check against the temperatures at which chlorosilanes and TiCl₄ begin to etch fluoride powders, which tests only an order. Over 17 cases, the energy of an atom's whole removal from one flat face in r²SCAN+rVV10 put 28 of 38 like pairs (74%) in the measured order, where the mark was 75% and chance gives 50%. Those cases rest on seven slabs, and no other ligand or sort of surface was tested. With two or more ligands on the atom, one search alone can miss a far lower form. "], "members": [{"member": "1", "note": "[Al with 1 C₂H₅] → [vacancy] + AlF₂(C₂H₅). Its own record lists a doubt.", "r²SCAN+rVV10": 3.46, "HSE06-D3(BJ)": 3.3, "rev-vdW-DF2": 2.66, "RPBE": 0.74, "ωB97M-V": 3.32}, {"member": "2", "note": "[Al with 2 C₂H₅] → [vacancy] + AlF(C₂H₅)₂. Its own record lists a doubt.", "r²SCAN+rVV10": 2.01, "HSE06-D3(BJ)": 1.97, "rev-vdW-DF2": 1.28, "RPBE": -1.13, "ωB97M-V": 1.96}, {"member": "3", "note": "[Al with 3 C₂H₅] → [vacancy] + Al(C₂H₅)₃. With 3 C₂H₅, the Al atom has moved 3.6 Å from its site, and is already partly removed. Its own record lists a doubt.", "r²SCAN+rVV10": 0.96, "HSE06-D3(BJ)": 0.99, "rev-vdW-DF2": 0.71, "RPBE": -0.76, "ωB97M-V": 1.02}], "agreement": {"margin": 0.03, "all methods but RPBE": {"on_each_member's_sign": {"agree": 3, "disagree": 0}, "on_each_pair's_order": {"agree": 3, "disagree": 0}}, "all methods": {"on_each_member's_sign": {"agree": 1, "disagree": 2}, "on_each_pair's_order": {"agree": 2, "disagree": 1}}, "HSE06-D3(BJ) against r²SCAN+rVV10": {"on_each_member's_sign": {"agree": 3, "disagree": 0}, "on_each_pair's_order": {"agree": 3, "disagree": 0}, "mean_difference": -0.0567, "mean_absolute_difference_as_percent_of_the_mean_size": 3.6, "mean_absolute_difference_in_changes_between_members_as_percent_of_their_mean_size": 7.6}, "rev-vdW-DF2 against r²SCAN+rVV10": {"on_each_member's_sign": {"agree": 3, "disagree": 0}, "on_each_pair's_order": {"agree": 3, "disagree": 0}, "mean_difference": -0.593, "mean_absolute_difference_as_percent_of_the_mean_size": 27.7, "mean_absolute_difference_in_changes_between_members_as_percent_of_their_mean_size": 22.0}, "ωB97M-V against r²SCAN+rVV10": {"on_each_member's_sign": {"agree": 3, "disagree": 0}, "on_each_pair's_order": {"agree": 3, "disagree": 0}, "mean_difference": -0.0433, "mean_absolute_difference_as_percent_of_the_mean_size": 3.9, "mean_absolute_difference_in_changes_between_members_as_percent_of_their_mean_size": 8.0}, "RPBE against r²SCAN+rVV10": {"on_each_member's_sign": {"agree": 1, "disagree": 2}, "on_each_pair's_order": {"agree": 2, "disagree": 1}, "mean_difference": -2.53, "mean_absolute_difference_as_percent_of_the_mean_size": 117.9, "mean_absolute_difference_in_changes_between_members_as_percent_of_their_mean_size": 56.8}}}, {"quantity": "the energy of the whole removal from this site, in eV", "methods_and_checks": ["A model of a step in thermal atomic layer etching. Materials and reagents are varied systematically, so this pair needn't be a known or workable etch. Each value is the energy of its equation's right side less the left, so a large positive one is a very unfavourable step. What isn't in square brackets is a gas. Each gas is the one written molecule, though some would condense or form dimers, as those of Al and Ga do strongly. Plane-wave PAW DFT, with no zero-point terms. Learned potentials proposed the structures, r²SCAN+rVV10 converged them, and any other method is a single point on those. RPBE has no dispersion term, so can put a state that dispersion binds, as it does a large adsorbed molecule, far too high. This sort missed our check against the temperatures at which chlorosilanes and TiCl₄ begin to etch fluoride powders, which tests only an order. Over 17 cases, the energy of an atom's whole removal from one flat face in r²SCAN+rVV10 put 28 of 38 like pairs (74%) in the measured order, where the mark was 75% and chance gives 50%. Those cases rest on seven slabs, and no other ligand or sort of surface was tested. With two or more ligands on the atom, one search alone can miss a far lower form. "], "members": [{"member": "1", "note": "[surface] + C₂H₆ → [vacancy] + AlF₂(C₂H₅) + HF. Its own record lists a doubt.", "r²SCAN+rVV10": 6.73, "HSE06-D3(BJ)": 6.33, "rev-vdW-DF2": 5.76, "RPBE": 4.19, "ωB97M-V": 6.46}, {"member": "2", "note": "[surface] + 2 C₂H₆ → [vacancy] + AlF(C₂H₅)₂ + 2 HF. Its own record lists a doubt.", "r²SCAN+rVV10": 8.87, "HSE06-D3(BJ)": 8.35, "rev-vdW-DF2": 7.82, "RPBE": 6.24, "ωB97M-V": 8.55}, {"member": "3", "note": "[surface] + 3 C₂H₆ → [vacancy] + Al(C₂H₅)₃ + 3 HF. Its own record lists a doubt.", "r²SCAN+rVV10": 11.12, "HSE06-D3(BJ)": 10.47, "rev-vdW-DF2": 10.0, "RPBE": 8.44, "ωB97M-V": 10.75}], "agreement": {"margin": 0.03, "all methods but RPBE": {"on_each_member's_sign": {"agree": 3, "disagree": 0}, "on_each_pair's_order": {"agree": 3, "disagree": 0}}, "all methods": {"on_each_member's_sign": {"agree": 3, "disagree": 0}, "on_each_pair's_order": {"agree": 3, "disagree": 0}}, "HSE06-D3(BJ) against r²SCAN+rVV10": {"on_each_member's_sign": {"agree": 3, "disagree": 0}, "on_each_pair's_order": {"agree": 3, "disagree": 0}, "mean_difference": -0.523, "mean_absolute_difference_as_percent_of_the_mean_size": 5.9, "mean_absolute_difference_in_changes_between_members_as_percent_of_their_mean_size": 5.7}, "rev-vdW-DF2 against r²SCAN+rVV10": {"on_each_member's_sign": {"agree": 3, "disagree": 0}, "on_each_pair's_order": {"agree": 3, "disagree": 0}, "mean_difference": -1.05, "mean_absolute_difference_as_percent_of_the_mean_size": 11.8, "mean_absolute_difference_in_changes_between_members_as_percent_of_their_mean_size": 3.4}, "ωB97M-V against r²SCAN+rVV10": {"on_each_member's_sign": {"agree": 3, "disagree": 0}, "on_each_pair's_order": {"agree": 3, "disagree": 0}, "mean_difference": -0.32, "mean_absolute_difference_as_percent_of_the_mean_size": 3.6, "mean_absolute_difference_in_changes_between_members_as_percent_of_their_mean_size": 2.3}, "RPBE against r²SCAN+rVV10": {"on_each_member's_sign": {"agree": 3, "disagree": 0}, "on_each_pair's_order": {"agree": 3, "disagree": 0}, "mean_difference": -2.62, "mean_absolute_difference_as_percent_of_the_mean_size": 29.4, "mean_absolute_difference_in_changes_between_members_as_percent_of_their_mean_size": 3.2}}}, {"quantity": "the energy to take up the last ligand from another reagent, in eV", "methods_and_checks": ["A model of a step in thermal atomic layer etching. Materials and reagents are varied systematically, so this pair needn't be a known or workable etch. Each value is the energy of its equation's right side less the left, so a large positive one is a very unfavourable step. What isn't in square brackets is a gas. Each gas is the one written molecule, though some would condense or form dimers, as those of Al and Ga do strongly. Plane-wave PAW DFT, with no zero-point terms. Learned potentials proposed the structures, r²SCAN+rVV10 converged them, and any other method is a single point on those. RPBE has no dispersion term, so can put a state that dispersion binds, as it does a large adsorbed molecule, far too high. This sort missed our check against the temperatures at which chlorosilanes and TiCl₄ begin to etch fluoride powders, which tests only an order. Over 17 cases, the energy of an atom's whole removal from one flat face in r²SCAN+rVV10 put 28 of 38 like pairs (74%) in the measured order, where the mark was 75% and chance gives 50%. Those cases rest on seven slabs, and no other ligand or sort of surface was tested. With two or more ligands on the atom, one search alone can miss a far lower form. "], "members": [{"member": "1", "note": "[surface] + Zn(C₂H₅)₂ → [Al with 1 C₂H₅] + ZnF(C₂H₅). Its own record lists a doubt.", "r²SCAN+rVV10": 1.95, "HSE06-D3(BJ)": 1.82, "rev-vdW-DF2": 1.84, "RPBE": 2.17, "ωB97M-V": 1.88}, {"member": "2", "note": "[Al with 1 C₂H₅] + Zn(C₂H₅)₂ → [Al with 2 C₂H₅] + ZnF(C₂H₅). Its own record lists a doubt.", "r²SCAN+rVV10": 2.26, "HSE06-D3(BJ)": 2.12, "rev-vdW-DF2": 2.16, "RPBE": 2.64, "ωB97M-V": 2.18}, {"member": "3", "note": "[Al with 2 C₂H₅] + Zn(C₂H₅)₂ → [Al with 3 C₂H₅] + ZnF(C₂H₅). With 3 C₂H₅, the Al atom has moved 3.6 Å from its site, and is already partly removed. Its own record lists a doubt.", "r²SCAN+rVV10": 2.0, "HSE06-D3(BJ)": 1.89, "rev-vdW-DF2": 1.48, "RPBE": 0.55, "ωB97M-V": 1.88}], "agreement": {"margin": 0.03, "all methods but RPBE": {"on_each_member's_sign": {"agree": 3, "disagree": 0}, "on_each_pair's_order": {"agree": 2, "disagree": 1}}, "all methods": {"on_each_member's_sign": {"agree": 3, "disagree": 0}, "on_each_pair's_order": {"agree": 2, "disagree": 1}}, "HSE06-D3(BJ) against r²SCAN+rVV10": {"on_each_member's_sign": {"agree": 3, "disagree": 0}, "on_each_pair's_order": {"agree": 3, "disagree": 0}, "mean_difference": -0.127, "mean_absolute_difference_as_percent_of_the_mean_size": 6.1, "mean_absolute_difference_in_changes_between_members_as_percent_of_their_mean_size": 9.7}, "rev-vdW-DF2 against r²SCAN+rVV10": {"on_each_member's_sign": {"agree": 3, "disagree": 0}, "on_each_pair's_order": {"agree": 2, "disagree": 1}, "mean_difference": -0.243, "mean_absolute_difference_as_percent_of_the_mean_size": 11.8, "mean_absolute_difference_in_changes_between_members_as_percent_of_their_mean_size": 135.5}, "ωB97M-V against r²SCAN+rVV10": {"on_each_member's_sign": {"agree": 3, "disagree": 0}, "on_each_pair's_order": {"agree": 2, "disagree": 0, "too_close_to_tell": 1}, "mean_difference": -0.09, "mean_absolute_difference_as_percent_of_the_mean_size": 4.3, "mean_absolute_difference_in_changes_between_members_as_percent_of_their_mean_size": 16.1}, "RPBE against r²SCAN+rVV10": {"on_each_member's_sign": {"agree": 3, "disagree": 0}, "on_each_pair's_order": {"agree": 2, "disagree": 1}, "mean_difference": -0.283, "mean_absolute_difference_as_percent_of_the_mean_size": 33.0, "mean_absolute_difference_in_changes_between_members_as_percent_of_their_mean_size": 590.3}}}, {"quantity": "the energy of the whole removal from this site by that reagent, in eV", "methods_and_checks": ["A model of a step in thermal atomic layer etching. Materials and reagents are varied systematically, so this pair needn't be a known or workable etch. Each value is the energy of its equation's right side less the left, so a large positive one is a very unfavourable step. What isn't in square brackets is a gas. Each gas is the one written molecule, though some would condense or form dimers, as those of Al and Ga do strongly. Plane-wave PAW DFT, with no zero-point terms. Learned potentials proposed the structures, r²SCAN+rVV10 converged them, and any other method is a single point on those. RPBE has no dispersion term, so can put a state that dispersion binds, as it does a large adsorbed molecule, far too high. This sort missed our check against the temperatures at which chlorosilanes and TiCl₄ begin to etch fluoride powders, which tests only an order. Over 17 cases, the energy of an atom's whole removal from one flat face in r²SCAN+rVV10 put 28 of 38 like pairs (74%) in the measured order, where the mark was 75% and chance gives 50%. Those cases rest on seven slabs, and no other ligand or sort of surface was tested. With two or more ligands on the atom, one search alone can miss a far lower form. "], "members": [{"member": "1", "note": "[surface] + Zn(C₂H₅)₂ → [vacancy] + AlF₂(C₂H₅) + ZnF(C₂H₅). Its own record lists a doubt.", "r²SCAN+rVV10": 5.41, "HSE06-D3(BJ)": 5.12, "rev-vdW-DF2": 4.5, "RPBE": 2.91, "ωB97M-V": 5.2}, {"member": "2", "note": "[surface] + 2 Zn(C₂H₅)₂ → [vacancy] + AlF(C₂H₅)₂ + 2 ZnF(C₂H₅). Its own record lists a doubt.", "r²SCAN+rVV10": 6.23, "HSE06-D3(BJ)": 5.91, "rev-vdW-DF2": 5.29, "RPBE": 3.68, "ωB97M-V": 6.02}, {"member": "3", "note": "[surface] + 3 Zn(C₂H₅)₂ → [vacancy] + Al(C₂H₅)₃ + 3 ZnF(C₂H₅). Its own record lists a doubt.", "r²SCAN+rVV10": 7.17, "HSE06-D3(BJ)": 6.82, "rev-vdW-DF2": 6.2, "RPBE": 4.59, "ωB97M-V": 6.96}], "agreement": {"margin": 0.03, "all methods but RPBE": {"on_each_member's_sign": {"agree": 3, "disagree": 0}, "on_each_pair's_order": {"agree": 3, "disagree": 0}}, "all methods": {"on_each_member's_sign": {"agree": 3, "disagree": 0}, "on_each_pair's_order": {"agree": 3, "disagree": 0}}, "HSE06-D3(BJ) against r²SCAN+rVV10": {"on_each_member's_sign": {"agree": 3, "disagree": 0}, "on_each_pair's_order": {"agree": 3, "disagree": 0}, "mean_difference": -0.32, "mean_absolute_difference_as_percent_of_the_mean_size": 5.1, "mean_absolute_difference_in_changes_between_members_as_percent_of_their_mean_size": 3.4}, "rev-vdW-DF2 against r²SCAN+rVV10": {"on_each_member's_sign": {"agree": 3, "disagree": 0}, "on_each_pair's_order": {"agree": 3, "disagree": 0}, "mean_difference": -0.94, "mean_absolute_difference_as_percent_of_the_mean_size": 15.0, "mean_absolute_difference_in_changes_between_members_as_percent_of_their_mean_size": 3.4}, "ωB97M-V against r²SCAN+rVV10": {"on_each_member's_sign": {"agree": 3, "disagree": 0}, "on_each_pair's_order": {"agree": 3, "disagree": 0}, "mean_difference": -0.21, "mean_absolute_difference_as_percent_of_the_mean_size": 3.3, "mean_absolute_difference_in_changes_between_members_as_percent_of_their_mean_size": 0.0}, "RPBE against r²SCAN+rVV10": {"on_each_member's_sign": {"agree": 3, "disagree": 0}, "on_each_pair's_order": {"agree": 3, "disagree": 0}, "mean_difference": -2.54, "mean_absolute_difference_as_percent_of_the_mean_size": 40.6, "mean_absolute_difference_in_changes_between_members_as_percent_of_their_mean_size": 4.5}}}]}